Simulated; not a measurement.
{"formula": "AgAlO2", "space_group": "R-3m", "property": "core-level shift in X-ray photoemission", "of": {"line": "Ag 3d", "reference": "silver, in space group 225"}, "method": {"name": "r²SCAN without spin–orbit coupling, with a core electron taken out of one atom in a supercell of 64 atoms, and the valence electrons relaxed (ΔSCF). Our own script subtracts the reference crystal's result", "program": "VASP 6.6.1, with our DFT code and pydefect 0.10.1 for a charged supercell's images", "known_error": "In our tests on 16 lines of oxides with a gap, 11 shifts were 0.4 to 1.5 eV above the measured ones, by 1.1 on average, and the others, which were Ti's and those of the narrow-gap Bi₂O₂Se, were up to 0.8 below them."}, "notes": ["The hole leaves the supercell charged. The screening part includes a correction of +0.44 eV for its periodic images, with the electrons' permittivity of 5.0 to 5.5 that our DFT code gives in r²SCAN.", "Counted from the valence band's top, as the known error's measurements of such crystals are too, a shift tells as much of that top as of the atom's charge. Counted from the Fermi level, as most spectra are, the line would lie higher by up to that top's real distance from the conduction band. The top is r²SCAN's, whose error differs between kinds of state, so a small shift between two crystals with unlike tops may be the functional's.", "A positive shift is a higher binding energy than the reference's. The initial-state part is from the level's depth in the ground state, and the screening part is positive where the hole is screened less well than in the reference. Satellites, vibrations and surfaces are left out.", "The level's depth is from the crystal's own cell, and the screening part from two runs of the supercell with the same settings, with the hole and without. There the hole's atom is a species of its own, and the others may have softer PAW files.", "The reference was calculated at its measured structure.", "The remaining notes are on the crystal's structure and ground state.", "r²SCAN puts Cu's and Ag's filled d levels too high, so such a compound's gap is typically 0.8 to 1.5 eV too narrow, and can close."], "structure": {"cell": {"a": 2.88, "c": 18.39}, "sites": [["Ag", "3a", 0, 0, 0], ["Al", "3b", 0, 0, 0.5], ["O", "6c", 0, 0, 0.1148]], "relaxed_in": "r²SCAN", "starting_structure": "a calculated one from the Materials Cloud three-dimensional crystals database, as copied in the data set Massive Atomic Diversity"}, "values": {"binding_energy_from_the_valence_band_top_eV": 367.59, "binding_energy_shift_eV": -0.71, "initial_state_part_eV": -1.42, "screening_part_eV": 0.71, "counted_from": "the valence band's top", "reference_counted_from": "the Fermi level"}, "ground_state": {"method": "r²SCAN", "program": "our DFT code", "energy_above_hull_meV_per_atom": 0, "magnetic_order": "none"}, "run_times": {"this_property": ["Our DFT code, r²SCAN DFPT permittivity and Born charges with their ground state (4 atoms, 400 k-points, 400-point k-mesh for the density and further k-points of its own for the field's response): 7 s on 4 vCPUs (AMD EPYC).", "pydefect, image-charge correction: 1 s on 4 vCPUs (AMD EPYC).", "Its runs, timed or not, include those on its reference."]}}